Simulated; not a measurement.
{"formula": "MgV2O4", "space_group": "P1", "property": "band gap", "method": {"name": "HSE06, without phonons or spin–orbit coupling", "program": "dft", "known_error": "In our tests on seven magnetic oxides of Ti or V, HSE06's gap was 0.9 to 2.2 eV wider than the measured one."}, "notes": ["The least direct gap is taken within one spin.", "Excitations within a partly filled d shell can absorb light far below this gap.", "Coordinates of k are in the reciprocal axes of the conventional cell.", "The remaining notes are on the crystal's structure and ground state.", "r²SCAN+U can choose the wrong magnetic order, or give one to a crystal that really has none.", "With a U, an order of the d orbitals can distort a crystal far more than it really does."], "caution": "The crystal's structure or ground state is in some doubt; see the notes after the results.", "structure": {"cell": {"a": 5.937, "b": 5.945, "c": 19.711, "alpha": 89.86, "beta": 81.68, "gamma": 60.37}, "sites": [["Mg", "1a", 0, 0, 0], ["Mg", "1a", 0.0033, 0.4964, 0.499], ["Mg", "1a", 0.0691, 0.213, 0.655], ["Mg", "1a", 0.2512, 0.1223, 0.3746], ["Mg", "1a", 0.5, 0.7487, 0.2492], ["Mg", "1a", 0.5031, 0.2476, 0.7499], ["Mg", "1a", 0.5666, 0.9632, 0.9061], ["Mg", "1a", 0.7505, 0.3744, 0.124], ["V", "1a", 0.0037, 0.5004, 0.9994], ["V", "1a", 0.0639, 0.7126, 0.1574], ["V", "1a", 0.25, 0.6284, 0.8766], ["V", "1a", 0.436, 0.0356, 0.0916], ["V", "1a", 0.4378, 0.537, 0.5945], ["V", "1a", 0.4981, 0.0023, 0.4995], ["V", "1a", 0.4984, 0.2494, 0.2492], ["V", "1a", 0.4979, 0.4997, 0.9993], ["V", "1a", 0.5048, 0.7543, 0.7499], ["V", "1a", 0.5651, 0.4639, 0.4062], ["V", "1a", 0.7519, 0.8762, 0.627], ["V", "1a", 0.9345, 0.786, 0.3422], ["V", "1a", 0.9366, 0.2881, 0.8438], ["V", "1a", 0.9978, 0.7527, 0.7495], ["V", "1a", 0.9994, 0.0017, 0.4999], ["V", "1a", 0.9996, 0.2483, 0.2495], ["O", "1a", 0.1048, 0.7048, 0.5614], ["O", "1a", 0.1074, 0.2032, 0.0592], ["O", "1a", 0.1253, 0.6804, 0.0588], ["O", "1a", 0.1277, 0.9516, 0.3085], ["O", "1a", 0.1293, 0.4234, 0.31], ["O", "1a", 0.129, 0.9277, 0.8103], ["O", "1a", 0.1329, 0.4563, 0.8107], ["O", "1a", 0.136, 0.1755, 0.5539], ["O", "1a", 0.3658, 0.791, 0.9393], ["O", "1a", 0.368, 0.3335, 0.9396], ["O", "1a", 0.3681, 0.8227, 0.4393], ["O", "1a", 0.3715, 0.0671, 0.1914], ["O", "1a", 0.3721, 0.296, 0.4404], ["O", "1a", 0.3766, 0.5686, 0.6926], ["O", "1a", 0.3916, 0.543, 0.1901], ["O", "1a", 0.4062, 0.0396, 0.6883], ["O", "1a", 0.6031, 0.4557, 0.8116], ["O", "1a", 0.6072, 0.9533, 0.3092], ["O", "1a", 0.6273, 0.4298, 0.3076], ["O", "1a", 0.629, 0.6744, 0.0589], ["O", "1a", 0.6291, 0.929, 0.8053], ["O", "1a", 0.6295, 0.2013, 0.0581], ["O", "1a", 0.6321, 0.1758, 0.5618], ["O", "1a", 0.6338, 0.706, 0.561], ["O", "1a", 0.8679, 0.0759, 0.1897], ["O", "1a", 0.8675, 0.8192, 0.4425], ["O", "1a", 0.8693, 0.0406, 0.6889], ["O", "1a", 0.87, 0.5453, 0.1909], ["O", "1a", 0.8717, 0.5808, 0.6899], ["O", "1a", 0.8747, 0.3197, 0.9417], ["O", "1a", 0.8912, 0.2933, 0.4399], ["O", "1a", 0.9066, 0.7893, 0.9385]], "relaxed_in": "r²SCAN+U (U = 1 eV on V)", "starting_structure": "a calculated one from the Alexandria database"}, "values": {"band_gap_eV": 2.56, "gap_type": "between opposite spins", "valence_top_at": "zone-boundary point k = (0.5, 0, 0)", "conduction_bottom_at": "Γ", "least_direct_gap_eV": 2.74, "least_direct_gap_at": "zone-boundary point k = (0.5, 0.5, 0)", "sizes_of_the_largest_moments_within_atomic_spheres_μB": {"V": 1.52}}, "measured": ["Measured on MgV2O4 (tetragonally distorted spinel, I-4m2): ordered moment 0.47 μB (for V, neutron diffraction)."], "ground_state": {"method": "r²SCAN+U", "program": "dft", "energy_above_hull_meV_per_atom": 52, "band_gap_eV": 1.16, "magnetic_order": "ferrimagnetic", "kind_of_order_is_decided_in_this_method": false}, "notes_on_the_results": {"notes": ["The valence top is in the majority spin, and the conduction bottom in the other.", "The remaining notes are on the crystal's structure and ground state.", "The crystal's relaxation began in space group Cm with 56 atoms in the primitive cell, and didn't keep that symmetry.", "The crystal lies 52 meV per atom above another structure of this formula, one from the Materials Project in space group I4_1/a.", "The magnetic order is undecided, since the lowest states are too close to rank with confidence."]}, "run_times": {"this_property": ["HSE06 single point with band energies (56 atoms, 16 k-points, bands at 5 k-points, spin-polarised): 7.2 min on 32 vCPUs (Intel Xeon)."]}}